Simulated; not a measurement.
{"formula": "Hf2ON2", "space_group": "P1", "property": "spin–orbit splittings at the band edges", "method": {"name": "r²SCAN with spin–orbit coupling", "program": "dft", "known_error": "In our tests on 11 semiconductors with no atom heavier than tellurium, r²SCAN's split-off energies were typically 5% under the measured ones (in Carrier and Wei, arXiv:cond-mat/0403409), while its gaps are usually too narrow, and its spin splittings have had only one test against measurement (Sakano et al., arXiv:1205.3005)."}, "notes": ["The bands, and so the gap, were made self-consistent with spin–orbit coupling, with no atom moved.", "Coordinates of k are in the reciprocal axes of the conventional cell.", "The remaining notes are on the crystal's structure and ground state.", "The gap in r²SCAN is typically 20 to 30% too narrow, by our tests."], "caution": "The crystal's structure or ground state is in some doubt; see the notes after the results.", "values": {"r²SCAN_gap_without_the_coupling_eV": 2.67, "r²SCAN_gap_with_the_coupling_eV": 2.65, "valence_top_at": "near k = (0.65, 0.31, 0.32)", "conduction_bottom_at": "near k = (0.55, 0.26, 0.31)", "valence_spin_splitting_meV": 12, "conduction_spin_splitting_meV": 20}, "structure": {"cell": {"a": 5.414, "b": 5.459, "c": 10.171, "alpha": 75.58, "beta": 75.03, "gamma": 60.67}, "sites": [["Hf", "1a", 0, 0, 0], ["Hf", "1a", 0.0895, 0.1369, 0.678], ["Hf", "1a", 0.2599, 0.2512, 0.2506], ["Hf", "1a", 0.3688, 0.3516, 0.9294], ["Hf", "1a", 0.4919, 0.4934, 0.5001], ["Hf", "1a", 0.5839, 0.625, 0.1783], ["Hf", "1a", 0.7346, 0.7636, 0.7492], ["Hf", "1a", 0.8665, 0.8704, 0.427], ["O", "1a", 0.0385, 0.7448, 0.8456], ["O", "1a", 0.4872, 0.8029, 0.5932], ["O", "1a", 0.8531, 0.5584, 0.3395], ["O", "1a", 0.9818, 0.3102, 0.0909], ["N", "1a", 0.0926, 0.51, 0.5846], ["N", "1a", 0.2575, 0.8597, 0.3386], ["N", "1a", 0.2832, 0.6092, 0.0922], ["N", "1a", 0.3384, 0.0523, 0.8407], ["N", "1a", 0.5572, 0.2576, 0.3386], ["N", "1a", 0.5879, 0.0129, 0.0858], ["N", "1a", 0.7455, 0.3574, 0.8334], ["N", "1a", 0.7926, 0.1026, 0.5895]], "relaxed_in": "r²SCAN", "starting_structure": "a calculated one from the Materials Project"}, "ground_state": {"method": "r²SCAN", "program": "dft", "energy_above_hull_meV_per_atom": 71, "magnetic_order": "none"}, "notes_on_the_results": {"notes": ["Without the coupling, neither edge is a threefold level that lies clear of the other bands, so no split-off energy is given.", "Spins at the valence edge: the band's two branches lie 12 meV apart, with their spins roughly along [2 −2 3]. The edge is a valley away from the k-points at which time reversal makes them meet, so it has no linear coefficient. Of such points the band comes nearest to the edge at the zone-boundary point k = (0.5, 0, 0.5), 38 meV lower, near which its branches part by 2αk, with α of 0.08 eV Å roughly along [1 3 −1], under 0.05 roughly along [3 −3 −2], and next to nothing at right angles to both.", "Spins at the conduction edge: the band's two branches lie 20 meV apart, with their spins roughly along [3 −1 2]. The edge is a valley away from the k-points at which time reversal makes them meet, so it has no linear coefficient. Of such points the band comes nearest to the edge at the zone-boundary point k = (0, 0.5, 0), 184 meV higher, near which its branches part by 2αk, with α of 0.51 eV Å along [1 −3 1] and next to nothing across it.", "The remaining notes are on the crystal's structure and ground state.", "The crystal lies 71 meV per atom above another structure of this formula, one from the Materials Project in space group P1 too but with its atoms arranged differently."]}, "run_times": {"this_property": ["r²SCAN+SOC single point with band energies (20 atoms, 60 k-points, with a search for the band edges over many further k-points): 2.4 min on 16 vCPUs (Intel Xeon)."]}}